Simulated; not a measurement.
{"step": "SiI4* → SiI3* + I*", "face": "ZrSi₂(021)", "about": "Part of a network of reactions for the thermal atomic layer deposition of ZrSi2 on itself. The slab was cut from the crystal at rev-vdW-DF2's lattice (a = 3.698, b = 14.789, c = 3.674 Å), and is 8.9 Å thick, with its lowest 56% of atoms held and Si outermost. In rev-vdW-DF2 it had the lowest surface energy, by only 2.8%, of 36 endings of 9 low-index faces that aren't polar, each in its smallest cell, at chemical potentials midway between those of the film's equilibria with its two neighbouring solids. In rev-vdW-DF2's tests of this slab with Cl, CO and an adatom, a finer k-mesh than the energies' moved an energy of adsorption by up to 0.02 eV (1.3%), a wider cell (where the site was the same) by 0.03 eV (2.3%), and more held layers by 0.10 eV (7.1%), where the percentages are of those energies' mean size. By rev-vdW-DF2's static energies this ending would take up more Si even at the film's Si-poor limit, so a lone fragment here binds to a face that would probably be partly covered.", "method": "Plane-wave PAW DFT in our DFT code. rev-vdW-DF2 made the structures and vibrations, from starts that learned potentials proposed, and r²SCAN+rVV10, optB88-vdW and RPBE are single points on those structures. optB88-vdW is close kin to rev-vdW-DF2, so their agreement shows little, and RPBE has no dispersion, so it binds large fragments too weakly. A star marks what is adsorbed. Each fragment is alone in its cell on a clean face, where a film that grows is crowded and rough. Energies are electronic, with no zero-point energy unless they say so. The slab is Zr18Si36, with its lowest 30 atoms held, in a cell of 0.92 nm² by 27.5 Å, with a dipole correction. Its k-mesh is 2×2 shifted for structures and 3×3 for energies, which are extrapolated from a Gaussian smearing of 0.2 eV. Each energy had a search for lower electronic states. rev-vdW-DF2's also tested for a magnet, and the other methods have spin only where it found one. Wavenumbers are with the slab held still, so by the reduced mass the stretch of a bond to one of its atoms is too low, by up to about half where that atom is much the lighter. Reactants and products are each at their lowest found, and apart, from runs that aren't among those timed here. For a metal complex that any cycle doses, a whole silane, H2, O2, O3 and N2O, that is only among the forms in which it lands from the gas. Free molecules and solids were relaxed in rev-vdW-DF2 too, in cells and meshes of their own, and each method has one cutoff for them and the slab. Atoms count as bonded within 1.22 times the sum of their covalent radii plus 0.1 Å, and hollows of different stacking aren't told apart.", "search": "The learned potential PET-MAD began 18 scans and 40 guesses with the bonds half made, and refined the lowest, which it also tried at 24 other places. Another learned potential climbed from 32 copies of the lowest tops. A second search began from a low pose of SiI4* that DFT had relaxed, and DFT also tried pulling that apart. DFT tried 5 of the lowest paths, and a lower one may exist. Moves between sites and conformers are taken to be faster than the step. One calculator jumped between all these structures, which is the likely cause of any warning on its trajectory's energy.", "known_errors": ["Against 15 barriers of small molecules on Ru, Rh, Ir and NiAl, derived from measurements (three are those of functionals that match molecular beams, one of them RPBE), the mean absolute error was 0.41 eV (46% of the mean size) in rev-vdW-DF2, 0.50 (55%) in r²SCAN+rVV10, 0.35 (39%) in optB88-vdW and 0.16 (18%) in RPBE. On average rev-vdW-DF2 put the 7 from the gas 0.56 eV (77%) too low, the 5 splittings on the surface 0.29 eV (31%) too low and the 3 recombinations 0.28 eV (22%) too high. In rev-vdW-DF2, 29 differences between them of over 0.2 eV (0.87 on average) were 58% off, and 86% had the right sign. So rev-vdW-DF2 missed our pass mark (0.2 eV and 25%, with differences under 50% off and 85% right in sign). RPBE met it. Trends between faces are barely tested. No measured case had a halogen, a precursor or a large ligand, or was on Mo or a silicide.", "A random 162 steps were searched again on PET-MAD alone, about three times as hard and from another seed. In rev-vdW-DF2 its top was over 0.1 eV lower (about 14% of a typical barrier) in 24, and that much higher in 11. Only 10 of the lower ones were converged saddles that lead to the products, and those were at most 0.5 eV lower.", "As a test of the program alone, VASP made r²SCAN+rVV10 single points on the same structures for 1099 steps of smaller fragments without spin. Its barriers differed from our DFT code's by a mean 0.004 eV (0.6% of their mean size), and by at most 0.03."], "outcome": "The top is a saddle that was converged on DFT's forces, with a negative curvature along its mode. DFT relaxations from its two sides gave the structures before and after it. Those could stop at 0.05 eV/Å, so either may be a shelf and no true minimum.", "top_above_the_reactants_eV": {"rev-vdW-DF2": 0.18, "r²SCAN+rVV10": 0.18, "optB88-vdW": 0.15, "RPBE": 0.16, "range": "0.03 eV, 18% of their mean size (0.03 eV without RPBE)"}, "top_above_the_free_molecule_eV": {"rev-vdW-DF2": -1.49, "r²SCAN+rVV10": -1.33, "optB88-vdW": -1.5, "RPBE": 0.21, "range": "1.71 eV, 151% of their mean size (0.17 eV without RPBE)", "signs": "differ, but only by RPBE's"}, "reaction_energy_eV": {"rev-vdW-DF2": -1.14, "r²SCAN+rVV10": -1.39, "optB88-vdW": -1.13, "RPBE": -1.14, "range": "0.26 eV, 22% of their mean size (0.26 eV without RPBE)", "signs": "agree"}, "rates": {"about": "By transition-state theory, at kT/h over the highest in free energy of the top and the two sides, with no tunnelling, diffusion or count of equivalent paths. Where two fragments meet, a constant is per site, and is to be multiplied by both coverages. The adsorbate's atoms vibrate harmonically on a rigid slab, with imaginary modes and those under 50 cm⁻¹ raised to that, which understates the entropy of what is loosely bound.", "°C": [200, 300, 400], "forward": {"rev-vdW-DF2_zero_point_change_to_the_top_eV": -0.01, "rev-vdW-DF2_prefactor_over_the_top_at_300_°C_per_s": "4.2e+12", "log10_rate_constant_per_s": {"rev-vdW-DF2": [10.8, 11.1, 11.4], "r²SCAN+rVV10": [10.8, 11.1, 11.4], "optB88-vdW": [11.1, 11.4, 11.6], "RPBE": [11.0, 11.3, 11.5], "range": [0.3, 0.3, 0.2], "range_without_RPBE": [0.3, 0.3, 0.2]}}, "backward": {"rev-vdW-DF2_zero_point_change_to_the_top_eV": -0.01, "rev-vdW-DF2_prefactor_over_the_top_at_300_°C_per_s": "2.4e+12", "log10_rate_constant_per_s": {"rev-vdW-DF2": [-1.5, 0.9, 2.7], "r²SCAN+rVV10": [-4.2, -1.3, 0.8], "optB88-vdW": [-1.2, 1.2, 2.9], "RPBE": [-1.3, 1.1, 2.8], "range": [3.0, 2.5, 2.1], "range_without_RPBE": [3.0, 2.5, 2.1]}}, "from_the_gas": {"about": "Of an ideal gas that is trapped at every collision, and then either leaves or takes this step, on 15 sites a nm².", "collisions_per_site_and_s_at_10_Pa": [3500.0, 3200.0, 2900.0], "log10_chance_per_collision": {"rev-vdW-DF2": [0.0, 0.0, 0.0], "r²SCAN+rVV10": [0.0, 0.0, 0.0], "optB88-vdW": [0.0, 0.0, 0.0], "RPBE": [-7.3, -6.7, -6.3], "range": [7.3, 6.7, 6.3], "range_without_RPBE": [0.0, 0.0, 0.0]}}}, "in_rev-vdW-DF2": {"apart": {"SiI4*": "I to 1 Zr (×3); Si to 1 Si", "I*": "I to 1 Si and 1 Zr", "SiI3*": "Si to 1 Si; I to 1 Zr (×2)"}, "along_the_path": {"before": {"eV_against_the_top_on_the_structures_mesh": -0.18, "parting_Si2–I5_Å": 2.66, "bonded": "I to 1 Zr (×3); Si to 1 Si"}, "top": {"eV_against_the_top_on_the_structures_mesh": 0.0, "parting_Si2–I5_Å": 3.29, "bonded": "I to 1 Zr (×2); Si to 1 Si; I to 1 Si and 1 Zr"}, "after": {"eV_against_the_top_on_the_structures_mesh": -0.65, "parting_Si2–I5_Å": 5.97, "bonded": "I to 1 Zr (×3); Si to 1 Si"}}, "at_the_top": {"bonds_to_the_slab_Å": {"I1–Zr(s)": [3.19], "Si2–Si(s)": [2.5], "I4–Zr(s)": [3.13], "I5–Si(s)": [2.69], "I5–Zr(s)": [3.25]}, "own_bonds_Å": {"I1–Si2": 2.61, "Si2–I3": 2.56, "Si2–I4": 2.56}, "bader_charge_e": -0.69, "bader_charges_e": {"I1": -0.36, "Si2": 0.8, "I3": -0.35, "I4": -0.41, "I5": -0.36}, "work_function_eV": {"clean": 4.95, "with_it": 4.91}, "d_band_centre_of_the_bonded_atoms_when_clean_eV": 1.29, "largest_move_of_a_slab_atom_Å": 0.15, "wavenumbers_cm-1": "39i 21 29 40 43 48 56 64 71 82 100 104 224 281 314", "structure_Å": "I1 0.00 0.00 1.94; Si2 -0.04 2.61 2.02; I3 0.56 2.97 4.49; I4 -2.40 3.59 2.18; I5 3.16 3.36 1.89; Zr(s) 0.55 -0.15 -1.20; Si(s) -0.03 2.58 -0.48; Zr(s) -2.39 4.00 -0.92; Zr(s) 2.62 2.92 -1.29; Si(s) 5.03 3.42 -0.04"}}, "doubts": ["Some of these results are doubtful; see the notes after them."], "notes_on_the_results": {"doubts": ["On PET-MAD the molecule broke as it landed in 27 of 112 tries, so it probably also has a faster way to split than this one."]}, "run_times": ["a search for a fragment's poses with the learned potential PET-MAD (59 atoms): 476 s on 16 vCPUs (AMD EPYC).", "a search for a step's saddles with the learned potential PET-MAD, 2 runs (59 atoms): 973 to 1,196 s each on 16 vCPUs (AMD EPYC, Intel Xeon).", "rev-vdW-DF2 search for a saddle and its ends in our DFT code, with the learned potential PET-MAD choosing the steps, 4 runs (59 atoms): 393 to 1,289 s each on 16 vCPUs (AMD EPYC, Intel Xeon).", "rev-vdW-DF2 relaxation of a slab in our DFT code (54 atoms): 18 s on 16 vCPUs (AMD EPYC).", "rev-vdW-DF2 single point on a slab in our DFT code, with a search for lower electronic states, 3 runs (54 to 59 atoms): 10 to 330 s each on 16 vCPUs (AMD EPYC, Intel Xeon).", "r²SCAN+rVV10 single point on a slab in our DFT code, with a search for lower electronic states, 2 runs (54 to 59 atoms): 57 to 227 s each on 16 vCPUs (AMD EPYC, Intel Xeon).", "optB88-vdW single point on a slab in our DFT code, with a search for lower electronic states, 2 runs (54 to 59 atoms): 74 to 75 s each on 16 vCPUs (Intel Xeon).", "RPBE single point on a slab in our DFT code, with a search for lower electronic states, 2 runs (54 to 59 atoms): 23 to 42 s each on 16 vCPUs (AMD EPYC, Intel Xeon).", "searches for saddles and their ends with a learned potential, and not DFT (59 atoms): 30 s on one shared H100.", "rev-vdW-DF2 force constants of an adsorbate by finite differences in our DFT code (59 atoms): 502 s on 16 vCPUs (Intel Xeon)."]}